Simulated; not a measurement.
{"formula": "Sr3RhAu", "space_group": "P2_1/c", "property": "electric field gradients and quadrupole couplings", "method": {"name": "r²SCAN", "program": "dft", "known_error": "These runs use's own PAW data, which differ from the ground state's."}, "notes": ["The gradients are for atoms at rest. Vzz is the tensor's principal value of largest size. A coupling is the size of eQVzz/h, for the isotope's tabulated quadrupole moment Q (Stone, IAEA, INDC(NDS)-0833, 2021). A site's number counts its element's sites in the structure's order.", "Spin–orbit coupling is left out, which can move the gradients at and beside Au. In our tests it moved some heavy elements' by next to nothing, and Bi's in Bi₂Se₃ by over half."], "caution": "Some of these results are doubtful; see the notes after them.", "structure": {"cell": {"a": 9.345, "b": 7.885, "c": 8.84, "beta": 103.88}, "sites": [["Sr", "4e", 0.0478, 0.018, 0.2098], ["Sr", "4e", 0.2739, 0.6464, 0.0899], ["Sr", "4e", 0.3482, 0.1965, 0.9703], ["Rh", "4e", 0.0625, 0.1558, 0.5279], ["Au", "4e", 0.4152, 0.5417, 0.7895]], "relaxed_in": "r²SCAN", "starting_structure": "a calculated one from the Alexandria database"}, "values": {"sites": {"Sr1": {"Vzz_1e21_V_per_m2": 4.13, "asymmetry": 0.41, "isotope": "87Sr", "quadrupole_coupling_size_MHz": 30.5, "highest_NQR_line_MHz": 5.01}, "Sr2": {"Vzz_1e21_V_per_m2": -3.84, "asymmetry": 0.75, "isotope": "87Sr", "quadrupole_coupling_size_MHz": 28.4, "highest_NQR_line_MHz": 4.5}, "Sr3": {"Vzz_1e21_V_per_m2": 1.8, "asymmetry": 0.76, "isotope": "87Sr", "quadrupole_coupling_size_MHz": 13.3, "highest_NQR_line_MHz": 2.11}, "Rh": {"Vzz_1e21_V_per_m2": 2.61, "asymmetry": 0.93}, "Au": {"Vzz_1e21_V_per_m2": -8.9, "asymmetry": 0.2, "Vzz_axis": "at 72° to its shortest bond (to Sr)", "isotope": "197Au", "quadrupole_coupling_size_MHz": 118, "highest_NQR_line_MHz": 59.2}}}, "ground_state": {"method": "r²SCAN", "program": "dft", "energy_above_hull_meV_per_atom": 22, "magnetic_order": "none"}, "notes_on_the_results": {"notes": ["By Löwdin's projections in the DFT code, Au's d orbitals hold 9.72 electrons, and dxy + dx²−y² − (dxz + dyz)/2 − dz² is 0.00, with z along the axis of Vzz. These counts move charge from anions to cations, so they compare only between sites with like neighbours, and to about 0.03 electron. A positive imbalance makes Vzz more positive, but uneven p orbitals, which aren't counted, often outweigh it.", "The gradient at Au is less sure than the known error says. Those of linear gold(I) were 11 to 38% too small, and those of square-planar gold(III) up to 1.9 mm/s off, most of all where the measured one is near zero.", "At Sr1, Sr2, Sr3 and Rh, a coarser mesh of k-points may change the gradient by up to a quarter, or by 0.04 × 10²¹ V/m² where it is small.", "Where the asymmetry is near 1, Vzz's sign and axis say little."]}, "run_times": {"this_property": ["r²SCAN single point with electric field gradients (20 atoms, 336 k-points): 2.1 min on 16 vCPUs (Intel Xeon).", "r²SCAN single point with electric field gradients on a coarser k-mesh as a check (20 atoms, 160 k-points): 4.1 min on 4 vCPUs (Intel Xeon).", "r²SCAN single point (20 atoms, 160 k-points): 74 s on 16 vCPUs (Intel Xeon).", "Together these used 69 vCPU-minutes."]}}